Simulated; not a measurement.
{"formula": "CsSbH2Br8", "space_group": "P-1", "property": "effective masses", "method": {"name": "r²SCAN+rVV10 without spin–orbit coupling or phonons, as the bare bands' conductivity masses, averaged over each edge's carriers at 300 K", "program": "The DFT code and BoltzTraP2 26.3.1", "known_error": "In our tests against HSE06 with spin–orbit coupling, r²SCAN's mean masses were 8% off for the electrons of 12 semiconductors and 13% off for the holes of nine, which were mostly too light."}, "notes": ["A carrier's mass is the harmonic mean over directions.", "The distance to the next band is the least at one k-point, among the states within 0.1 eV of the edge.", "Spin–orbit coupling on its heavy atoms can change the masses markedly.", "Values are capped at 50 mₑ. A heavier mass is only rough, and the interpolation's noise can make it far too light.", "Coordinates of k are in the reciprocal axes of the conventional cell.", "The remaining notes are on the crystal's structure and ground state.", "The gap of a halide in r²SCAN+rVV10 is typically 25 to 35% too narrow, by our tests."], "structure": {"cell": {"a": 6.689, "b": 6.887, "c": 9.798, "alpha": 72.55, "beta": 79, "gamma": 64.55}, "sites": [["Cs", "1a", 0, 0, 0], ["Sb", "1b", 0, 0, 0.5], ["H", "2i", 0.297, 0.2673, 0.2163], ["Br", "2i", 0.2232, 0.2392, 0.458], ["Br", "2i", 0.2289, 0.7267, 0.7144], ["Br", "2i", 0.2892, 0.765, 0.3345], ["Br", "2i", 0.3285, 0.3157, 0.06]], "relaxed_in": "r²SCAN+rVV10", "starting_structure": "a calculated one from the Alexandria database"}, "values": {"electron_mass_mₑ": 2.3, "electron_masses_by_direction_mₑ": {"along [1−10]": 0.82, "at 13° from [11−1]": 16, "at 19° from c": 43}, "electron_density_of_states_mass_mₑ": 6.3, "effective_density_of_conduction_states_at_300_K_per_cm3": 3.9e+20, "conduction_bottom_at": "Γ", "distance_to_the_next_conduction_band_eV": 3.12, "hole_mass_mₑ": 2.2, "hole_masses_by_direction_mₑ": {"at 7° from [1−10]": 0.85, "at 9° from [110]": 5.0, "normal to the ab plane": "over 50"}, "hole_density_of_states_mass_mₑ": 5.1, "effective_density_of_valence_states_at_300_K_per_cm3": 2.9e+20, "valence_top_at": "near k = (0.11, 0.11, 0.08)", "distance_to_the_next_valence_band_eV": 0.05}, "ground_state": {"method": "r²SCAN+rVV10", "program": "dft", "energy_above_hull_meV_per_atom": 36, "magnetic_order": "none"}, "notes_on_the_results": {"notes": ["Holes, whose edge lies at a point near k = (0.11, 0.11, 0.08): 0.85 mₑ at 7° from [1−10], 5.05 at 9° from [110] and 260 normal to the ab plane, with a harmonic mean of 2.18. Their density-of-states mass, with all bands and valleys, is 5.09 mₑ. At the edge's own wavevector, the next band lies 0.19 eV lower. Among the states within 0.1 eV of the edge, that vertical distance falls to about 0.05 eV."]}, "run_times": {"this_property": ["r²SCAN+rVV10 single point with band energies, 5 runs (12 atoms, 32 k-points): from 11 s (bands at 74 k-points) to 32 s (bands at 265 k-points) on 16 vCPUs (Intel Xeon), summing to 1.8 min.", "r²SCAN+rVV10 single point with band energies (12 atoms, 32 k-points, bands at 1 k-point): 27 s on 4 vCPUs (Intel Xeon).", "BoltzTraP2, band interpolation and Boltzmann transport (12 atoms, 5 bands, 587 irreducible k-points): 8 s on 4 vCPUs (AMD EPYC).", "Together these used 31 vCPU-minutes."]}}